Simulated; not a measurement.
{"formula": "Ba2VN3", "space_group": "Cmce", "property": "effective masses", "method": {"name": "r²SCAN without spin–orbit coupling or phonons, as the bare bands' conductivity masses, averaged over each edge's carriers at 300 K", "program": "The DFT code and BoltzTraP2 26.3.1", "known_error": "In our tests against HSE06 with spin–orbit coupling, r²SCAN's mean masses were 8% off for the electrons of 12 semiconductors and 13% off for the holes of nine, which were mostly too light."}, "notes": ["A carrier's mass is the harmonic mean over directions.", "The distance to the next band is the least at one k-point, among the states within 0.1 eV of the edge.", "The remaining notes are on the crystal's structure and ground state.", "The gap in r²SCAN is typically 20 to 30% too narrow, by our tests."], "structure": {"cell": {"a": 5.885, "b": 11.576, "c": 12.998}, "sites": [["Ba", "8f", 0, 0.0557, 0.1457], ["Ba", "8f", 0, 0.1411, 0.5775], ["V", "8f", 0, 0.245, 0.3321], ["N", "8e", 0.25, 0.277, 0.25], ["N", "8f", 0, 0.0962, 0.3658], ["N", "8f", 0, 0.1666, 0.9426]], "relaxed_in": "r²SCAN", "starting_structure": "a calculated one from the Materials Project"}, "values": {"electron_mass_mₑ": 0.77, "electron_masses_by_direction_mₑ": {"along a": 0.34, "along c": 1.7, "along b": 2.8}, "electron_density_of_states_mass_mₑ": 1.1, "effective_density_of_conduction_states_at_300_K_per_cm3": 2.7e+19, "conduction_bottom_at": "Γ", "distance_to_the_next_conduction_band_eV": 0.05, "hole_mass_mₑ": 1.8, "hole_masses_by_direction_mₑ": {"along a": 1.5, "along c": 2.1, "along b": 2.2}, "hole_density_of_states_mass_mₑ": 1.7, "effective_density_of_valence_states_at_300_K_per_cm3": 5.7e+19, "valence_top_at": "Γ", "distance_to_the_next_valence_band_eV": 0.07}, "ground_state": {"method": "r²SCAN", "program": "dft", "energy_above_hull_meV_per_atom": 0, "magnetic_order": "none"}, "run_times": {"this_property": ["r²SCAN single point with band energies, 6 runs (24 atoms, 24 k-points): from 12 s (bands at 34 k-points) to 54 s (bands at 320 k-points) on 16 vCPUs (AMD EPYC), summing to 3.6 min.", "BoltzTraP2, band interpolation and Boltzmann transport (24 atoms, 9 bands, 526 irreducible k-points): 17 s on 4 vCPUs (AMD EPYC).", "Together these used 58 vCPU-minutes."]}}